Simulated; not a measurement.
{"title": "In dissolved in Hf", "series": ["Guests in Hf, on the host's site", "In in elemental metals, on the host's site"], "method": "Plane-wave PAW DFT in our DFT code, in a neutral periodic cell of the ideal crystal, of fixed size, at 0 K, with no zero-point energy or spin–orbit coupling. The learned potential PET-MAD-S 1.6 proposed starting structures, and gives none of the values. r²SCAN relaxed them with quicker settings: a 2×2×2 k-mesh, a smearing of 0.2 eV, coarser grids, larger cores for a host's late metals, and plane waves that fade out around 390 eV. r²SCAN's energies are single points at those structures, on a 5×5×5 mesh (interpolated from a coarser one) with that cutoff at 390 eV and a search for lower electronic and magnetic states, and are extrapolated from a smearing of 0.1 eV to none. PBEsol, RPBE and optB86b-vdW gave single points on the coarse mesh, with spin only where r²SCAN has moments and with those structures stretched to each one's own lattice, and take r²SCAN's correction for the mesh.", "definitions": "A solution energy is that of putting one guest atom in the crystal, and is positive where that costs energy. The guest comes from body-centred tetragonal In. A removed host atom joins the host. A relaxation volume is by how much the defect would swell the crystal at a fixed shape (which the bulk modulus also assumes), from the cell's pressure. The strain energy is roughly what that swelling would take off the solution energy, and hasn't been taken off. A route's highest saddle includes the making of any vacancy, and so is its activation energy in equilibrium, along its easiest direction. Routes and sites that aren't listed aren't compared, and may be lower.", "known_errors": "These solution energies haven't been checked against measurements. In metals, solutes' activation energies by vacancies were on average 6% off the measured ones, and their differences 74%. That misses our mark for the differences. In tests, a final mesh 1.6 times as dense moved 9 solution energies by 0.03 eV on average (0.9% of their size, and 0.06 eV at most). Cells of twice the size moved 15 solution energies by 0.05 eV on average (1.4% of their size, and 0.19 eV at most). VASP in our DFT code's place moved 9 solution energies by 0.01 eV on average (0.3% of their size, and 0.03 eV at most).", "host": {"name": "Hf", "structure": "hexagonal close-packed", "space_group": "P6_3/mmc (194)", "r²SCAN lattice constants, Å": [3.199, 3.199, 5.047], "r²SCAN bulk modulus, GPa": 110, "supercell": "96 sites, at least 12.79 Å from their images"}, "sites": {"on the Hf site": {"solution energy, eV": {"r²SCAN": -0.52, "PBEsol": -0.46, "RPBE": -0.27, "optB86b-vdW": -0.35}, "agreement": "r²SCAN, PBEsol, RPBE and optB86b-vdW put it from -0.52 to -0.27 eV, a spread of 48% of r²SCAN's value.", "in r²SCAN": {"guest's nearest atoms' distances, Å": {"Hf": [3.13, 3.13, 3.13, 3.13, 3.14, 3.14, 3.18, 3.18, 3.18, 3.19, 3.19, 3.19]}, "guest's moment, μB": 0.0, "relaxation volume, Å³": -1.4, "those distances in the perfect crystal, Å": {"Hf": [3.13, 3.13, 3.13, 3.13, 3.13, 3.13, 3.2, 3.2, 3.2, 3.2, 3.2, 3.2]}, "guest's distance from the site, Å": 0.0, "largest move of a host atom, Å": 0.04, "strain energy of the fixed cell, eV": 0.0, "atoms around the guest (x y z from it, Å)": "Hf -1.59 -0.92 -2.53; Hf 0.01 1.84 -2.53; Hf -1.59 -0.92 2.53; Hf 0.00 1.84 2.53; Hf 1.60 -0.92 2.53; Hf 1.60 -0.93 -2.53; Hf -1.57 -2.77 0.00; Hf 1.62 2.74 0.00; Hf 3.18 0.03 0.00; Hf 1.57 -2.77 0.00; Hf -1.62 2.74 0.00; Hf -3.19 0.03 0.00"}}}, "compared": {"each route's highest saddle over the guest on its lowest site, eV": {"by vacancies": {"r²SCAN": 3.5, "PBEsol": 3.24, "RPBE": 3.05, "optB86b-vdW": 3.15}}}, "run_times": ["r²SCAN relaxation of the perfect supercell, in our DFT code (96 atoms): 105 s on 16 vCPUs (AMD EPYC).", "r²SCAN single points at the full cutoff, on the fine mesh with a search for lower electronic states, and on the coarse mesh, in our DFT code (96 atoms): 1,167 s on 32 vCPUs (AMD EPYC).", "single points in PBEsol, RPBE, optB86b-vdW, in our DFT code (96 atoms): 333 s on 8 vCPUs (AMD EPYC).", "relaxations of a reference crystal or molecule in each functional, in our DFT code, 4 runs (2 atoms): 8 to 25 s each on 8 vCPUs (AMD EPYC).", "a search for single sites' forms with the learned potential PET-MAD-S 1.6, which only proposes structures (96 atoms): 54 s on 4 vCPUs (AMD EPYC).", "r²SCAN relaxations of one site, in our DFT code (96 atoms): 458 s on 8 vCPUs (AMD EPYC 9755).", "r²SCAN single points at the full cutoff, on the fine mesh with a search for lower electronic states, and on the coarse mesh, in our DFT code (96 atoms): 49 s on one H100.", "single points in PBEsol, RPBE, optB86b-vdW, in our DFT code (96 atoms): 15 s on one H100."]}